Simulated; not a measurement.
{"formula": "TaON", "space_group": "P2_1/c", "property": "point defect", "of": {"defect": "interstitial O"}, "method": {"name": "DD-RSH-CAM supercell at one k-point, with the atoms relaxed from where r²SCAN left them after a search in PBEsol, and corrected for its size, with r²SCAN's changes of energy in a larger supercell of 192 atoms", "program": "VASP 6.6.1, with our DFT code for the band gap and the permittivities, and pydefect 0.10.1 for the correction", "known_error": "This sort of defect wasn't checked systematically, but donors' levels deeper than 0.1 eV were 0.4 eV from measured ones on average, and anion vacancies' 0.2 eV; those tests had no larger supercell and no relaxation in the hybrid."}, "notes": ["Charges from +4 to −2 were calculated, in a supercell of 96 atoms whose images lie 10.4 Å apart. There, at one mean-value k-point, away from Γ, VASP relaxed 35 defect structures with PBEsol, and then, with r²SCAN, the best at each charge that the defect held. A relaxation stops, often at its first step in the second functional, once it is predicted to gain under 4 meV more in the first or 8 meV in the second, and that gain is counted. One that runs out of steps may have up to 50 meV left. The size correction (after Kumagai and Oba) uses a static permittivity of 19 to 33 by axis.", "The remaining notes are on the crystal's structure and ground state.", "The gap in r²SCAN is typically 20 to 30% too narrow, by our tests."], "caution": "Some of these results are doubtful; see the notes after them.", "values": {"host_band_gap_eV": 3.39, "stable_charges": null, "transition_levels": [{"charges": "+4/+3", "above_valence_band_eV": 0.81, "below_conduction_band_eV": 2.58}, {"charges": "+3/+2", "above_valence_band_eV": 1.01, "below_conduction_band_eV": 2.37}, {"charges": "+2/+1", "above_valence_band_eV": 1.07, "below_conduction_band_eV": 2.31}, {"charges": "+1/-2", "above_valence_band_eV": null, "below_conduction_band_eV": null}], "capture_of_a_carrier": {"charge_before": 2, "captures": "electron", "zero_phonon_line_eV": 2.31, "relaxation_energy_eV": 0.9, "mean_phonon_energy_meV": 75, "huang_rhys_factor": 12.0, "classical_barrier_to_nonradiative_capture_eV": 0.56, "emission_peak_if_radiative_eV": 1.41, "emission_width_at_300_K_eV": 0.65}}, "structure": {"cell": {"a": 4.972, "b": 5.035, "c": 5.186, "beta": 99.64}, "sites": [["Ta", "4e", 0.207, 0.0453, 0.2839], ["O", "4e", 0.4378, 0.1742, 0.653], ["N", "4e", 0.0557, 0.744, 0.5211]], "relaxed_in": "r²SCAN", "starting_structure": "a measured one from the Crystallography Open Database"}, "ground_state": {"method": "r²SCAN", "program": "our DFT code", "energy_above_hull_meV_per_atom": 0, "magnetic_order": "none"}, "notes_on_the_results": {"notes": ["VASP then relaxed the perfect cell and seven of the defect's structures in DD-RSH-CAM, on the same lattice. The perfect cell's atoms moved by up to 0.02 Å, which gained 0.07 eV, and the defect's structures were given the same moves beforehand. The valence-band top is the perfect cell's highest level, moved by r²SCAN's step from its k-point to the true top. The gap of 3.39 eV is DD-RSH-CAM's by our DFT code on r²SCAN's structure, plus the 0.04 eV by which relaxing widened it at the cell's k-point. These values leave out spin–orbit coupling, which hardly changes the ground state's gap. DD-RSH-CAM's share of exact exchange falls from 100% at short range to 13% at long range, which is the inverse of the crystal's electronic permittivity, and is half way between at 0.3 Å. Where a band edge is made of d levels whose shell isn't full, DD-RSH-CAM's gap can be far too wide: by 1 to 3 eV in the monoxides from MnO to NiO (Liu et al., 2020, J. Phys.: Condens. Matter 32, 015502). In our tests it is 0.7 eV too wide in TiO₂, whose shell is empty, and in LiCoO₂, whose cobalt has no moment, it is 6.5 eV where HSE06 gives 4.2.", "The study in r²SCAN has these doubts. The closed shell at a charge of 0 came out unstable beside a stable open one, from whose structure it wasn't started. So a lower form or spin of it may have been missed, and its energy and levels aren't settled. That charge may be the lowest in mid-gap, so the energy there isn't settled. The hybrid started only from its structures, so a level beside a charge of 0 isn't settled here either.", "With r²SCAN, VASP also relaxed the states that are stable or nearly so in a larger supercell, of 192 atoms whose images lie 13.1 Å apart, and corrected them likewise. That changed their energies by +0.27 eV at +4, +0.14 eV at +3, +0.07 eV at +2, +0.01 eV at +1, −0.02 eV at 0, −0.01 eV at −1 and +0.02 eV at −2. DD-RSH-CAM wasn't run in that cell, and its energies at those charges are given the same changes. A still larger cell might move a level by up to as much again, either way.", "As the Fermi level rises through the gap, the defect's charge seems to go from +4 to +3, then +2, then +1, then −2. (+4/+3) lies 0.81 eV above the valence-band top and 2.58 eV below the conduction-band bottom. (+3/+2) lies 1.01 eV above the valence-band top and 2.37 eV below the conduction-band bottom. (+2/+1) lies 1.07 eV above the valence-band top and 2.31 eV below the conduction-band bottom. (+1/−2) isn't settled, and came out 2.24 eV above the valence-band top and 1.14 eV below the conduction-band bottom. It takes more than one electron at once (negative U), and there the charge 0 lies 0.44 eV higher and −1 lies 0.92 eV higher.", "Counting from the valence-band top, the study from r²SCAN's energies, in HSE06's gap of 3.1 eV, has (+4/+3) at 0.67 eV; (+3/+2) at 0.83 eV; (+2/+1) at 0.97 eV; (+1/−2) at 1.97 eV. That puts (+4/+3) 2.45 eV, (+3/+2) 2.29 eV, (+2/+1) 2.16 eV and (+1/−2) 1.15 eV below HSE06's conduction-band bottom. Not all of that study's levels are settled.", "At a charge of −2, it has 3 Ta at 2.07 to 2.15 Å and 3 O at 2.21 to 2.41 Å, and one O atom has moved 0.8 Å away from it. At a charge of +1, with one unpaired electron and 60% of the atoms' spin on one N, it has 4 Ta at 2.10 to 2.34 Å and 3 N at 2.19 to 2.55 Å, and one N atom has moved 2.0 Å away from it. At a charge of +2, it has 3 N at 2.13 to 2.59 Å, 4 Ta at 2.15 to 2.29 Å and 1 O at 2.51 Å, and one N atom has moved 2.1 Å away from it. At a charge of +3, with one unpaired electron and 64% of the atoms' spin on two N, it has 4 Ta at 2.16 to 2.31 Å, 5 N at 2.28 to 2.62 Å and 1 O at 2.52 Å, and one N atom has moved 2.3 Å away from it. At a charge of +4, it has 4 Ta at 2.13 to 2.37 Å, 1 N at 2.34 Å and 1 O at 2.50 Å, and one N atom has moved 2.4 Å away from it.", "At a charge of 0 it can rearrange, but the best such structure that was found misses being stable by 0.44 eV where it comes nearest: it has 1 N at 1.41 Å.", "The defect's own relaxation in DD-RSH-CAM gained 0.22 eV at +4, 0.20 eV at +3, 0.12 eV at +2, 0.07 eV at +1, 0.04 eV at 0, 0.05 eV at −1 and 0.03 eV at −2.", "At a charge of +2 the defect can capture an electron from the conduction-band bottom, which frees 2.31 eV. The atoms then move, by 2.5 amu^½ Å in mass-weighted distance, and give 0.90 eV to phonons, so the emission peaks at 1.41 eV. Of that relaxation, 0.15 eV is the correction for the cell's size, mostly for the ions' polarisation beyond it. The motion and its forces are only those within the cell. By the forces that set off that motion, the phonons' mean energy is 75 meV, and so the Huang–Rhys factor is 12. That makes the band 0.61 eV wide at half its height in the cold, and 0.65 eV at 300 K. The two states' parabolas cross 0.56 eV up, which is the classical barrier to capture without light. Any error in DD-RSH-CAM's gap passes into these energies. Stiff modes rule the phonons' mean energy, so the Huang–Rhys factor is a lower bound. This hybrid's light wasn't checked against measurement.", "Each charge's spin was chosen at a k-point that splits degenerate levels, and in PBEsol unless another came close there, so a higher one may be the true one. Only its likeliest places were calculated, so a lower one may have been missed. At a charge of +1, +2, +3 and +4 it has pushed one N so far that it may have taken that atom's site, and left that atom as the interstitial. The two may then cost less apart. Only the nearest neighbours are listed, so longer bonds may be left out.", "The charges +3 and +2 are stable by 0.10 eV at most, which is within this method's error, so they may not all be stable.", "The remaining notes are on the crystal's structure and ground state.", "Only estimates put some other structures of this formula higher, so one may still be lower. They rest partly on a stored DFT result in ABINIT's r²SCAN, shifted by a fit to the scale of our DFT code's r²SCAN, and partly on a structure that a learned potential relaxed, and DFT didn't."]}, "run_times": {"this_property": ["Our DFT code, r²SCAN DFPT permittivity and Born charges with their ground state (12 atoms, 120 k-points, further k-points of its own for the field's response): 28 s on 4 vCPUs (Intel Xeon Platinum 8375C).", "Our DFT code, RPA@r²SCAN dielectric matrix at one q-point with its ground state (12 atoms, 4 k-points, 1,149 empty bands, 150 eV screening cutoff): 13 s on 16 vCPUs (AMD EPYC).", "Our DFT code, DD-RSH-CAM single point (12 atoms, 80 k-points): 51 s on 16 vCPUs (AMD EPYC).", "Our DFT code, DD-RSH-CAM's screened stand-in single point with band energies (12 atoms, 80 k-points, bands at 5 k-points): 69 s on 16 vCPUs (AMD EPYC).", "Our DFT code, r²SCAN single point (12 atoms, 80 k-points): 8 s on 4 vCPUs (AMD EPYC).", "Our DFT code, HSE06 single point with band energies (12 atoms, 80 k-points, bands at 5 k-points): 49 s on 16 vCPUs (AMD EPYC).", "Our DFT code, r²SCAN single point with band energies (12 atoms, 160 k-points, bands at 4 k-points): 14 s on 4 vCPUs (AMD EPYC).", "Our DFT code, r²SCAN DFPT Γ-point phonons, permittivity and Born charges with their ground state (12 atoms, 120 k-points, further k-points of its own for the field's response): 18 s on 16 vCPUs (AMD EPYC).", "pydefect, finite-size charge corrections, 47 runs: 2 to 4 s each on 4 vCPUs, summing to 2.2 min.", "Its runs, timed or not, include those on the perfect crystal, and the semilocal search for the defect's structures."]}}